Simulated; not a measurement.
{"formula": "La6In5Sn", "space_group": "Cmmm", "property": "plasma frequency and Fermi velocity", "method": {"name": "r²SCAN", "program": "The DFT code and BoltzTraP2 26.3.1", "known_error": "In our tests on 28 metals, its plasma frequencies missed the measured ones by 13% in the median and were mostly too high, most of all in the magnets Fe and FeSn, at 1.7 and 2.6 times the measured."}, "notes": ["BoltzTraP2 interpolated the bands from 678 irreducible k-points. The sums over the Fermi surface are at 300 K, without spin–orbit coupling. The plasma frequency is Drude's, unscreened. All electrons are taken to have one mean free path λ, which isn't calculated. Correlations that make electrons heavier are left out."], "values": {"plasma_frequency_eV": 2.91, "rms_fermi_velocity_1e5_m_per_s": 4.98, "resistivity_times_mean_free_path_1e-16_ohm_m2": 34.2, "lowest_plasma_frequency_eV": 2.78, "highest_plasma_frequency_eV": 3.09, "resistivity_times_mean_free_path_along_best_axis_1e-16_ohm_m2": 30.5, "resistivity_times_mean_free_path_along_worst_axis_1e-16_ohm_m2": 38.1}, "structure": {"cell": {"a": 5.588, "b": 16.812, "c": 7.905}, "sites": [["La", "4k", 0, 0, 0.2545], ["La", "8n", 0, 0.3356, 0.2488], ["In", "2b", 0.5, 0, 0], ["In", "4i", 0, 0.1671, 0], ["In", "4j", 0, 0.1725, 0.5], ["Sn", "2c", 0.5, 0, 0.5]], "relaxed_in": "r²SCAN", "starting_structure": "a calculated one from the Alexandria database"}, "ground_state": {"method": "r²SCAN", "program": "dft", "energy_above_hull_meV_per_atom": 49, "magnetic_order": "none"}, "notes_on_the_results": {"notes": ["The plasma frequency is 3.09 eV along a, 2.85 along b and 2.78 along c, with a root mean square of 2.91. On their own k-mesh, these sums have 0.40 states per eV and atom at the Fermi level.", "The resistivity times λ is 30.5 × 10⁻¹⁶ Ω m² along a, 35.0 along b and 38.1 along c, with a harmonic mean of 34.2."]}, "run_times": {"this_property": ["r²SCAN single point with band energies, 7 runs (12 atoms, 144 k-points): from 16 s (bands at 45 k-points) to 46 s (bands at 678 k-points) on 16 vCPUs, summing to 3.5 min.", "BoltzTraP2, band interpolation and Boltzmann transport, 4 runs (12 atoms, 9 bands): from 2 s (45 irreducible k-points) to 5 s (678 irreducible k-points) on 4 vCPUs (AMD EPYC), summing to 14 s.", "Together these used 57 vCPU-minutes."]}}